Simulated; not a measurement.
{"formula": "Cs2PaI5F", "space_group": "I4mm", "property": "effective masses", "method": {"name": "r²SCAN+rVV10 without spin–orbit coupling or phonons, as the bare bands' conductivity masses, averaged over each edge's carriers at 300 K", "program": "The DFT code and BoltzTraP2 26.3.1"}, "notes": ["A carrier's mass is the harmonic mean over directions.", "The distance to the next band is the least at one k-point, among the states within 0.1 eV of the edge.", "The masses are averaged over magnetic domains.", "The moments are held in their order, which a real crystal may have lost at 300 K. Another order, even of nearly the same energy, can halve or double a heavy mass.", "Values are capped at 50 mₑ. A heavier mass is only rough, and the interpolation's noise can make it far too light.", "In reality an actinide's 5f bands are much changed by spin–orbit coupling and by correlation, which are left out, so the figures for any edge that is made of them are only a rough guide.", "The remaining notes are on the crystal's structure and ground state.", "Few compounds of Pa have been made, so a missing competing phase is likelier than usual.", "A partly filled 5f shell has several states in r²SCAN, and a calculation can end in one that is up to 0.1 eV per atom above the lowest, with another gap and another ranking of the magnetic orders.", "r²SCAN puts the filled 5f levels of protactinium too high and the empty ones too low, so the real gap may be much wider than r²SCAN's, as it was by 1.5 to 2 eV in our tests of three dioxides.", "With spin–orbit coupling a gap in r²SCAN+rVV10 is usually too narrow, so it needn't be nearer the real one than the gap without.", "r²SCAN+rVV10 can choose the wrong magnetic order, or give one to a crystal that really has none."], "caution": "Some of these results are doubtful; see the notes after them.", "structure": {"cell": {"a": 8.542, "c": 11.087}, "sites": [["Cs", "4b", 0, 0.5, 0], ["Pa", "2a", 0, 0, 0.2427], ["I", "2a", 0, 0, 0.514], ["I", "8c", 0.2533, 0.2533, 0.2514], ["F", "2a", 0, 0, 0.0567]], "relaxed_in": "r²SCAN+rVV10", "starting_structure": "a calculated one from the Alexandria database"}, "values": {"electron_mass_mₑ": "over 50", "electron_masses_by_direction_mₑ": {"in the ab plane": "over 50", "along c": "over 50"}, "electron_density_of_states_mass_mₑ": 21, "effective_density_of_conduction_states_at_300_K_per_cm3": 2.4e+21, "distance_to_the_next_conduction_band_of_its_spin_eV": 0.0, "hole_mass_mₑ": "over 50", "hole_masses_by_direction_mₑ": {"in the ab plane": "over 50", "along c": "over 50"}, "hole_density_of_states_mass_mₑ": 20, "effective_density_of_valence_states_at_300_K_per_cm3": 2.3e+21, "distance_to_the_next_valence_band_of_its_spin_eV": 1.58}, "ground_state": {"method": "r²SCAN+rVV10", "program": "dft", "energy_above_hull_meV_per_atom": 48, "magnetic_order": "antiferromagnetic", "kind_of_order_is_decided_in_this_method": false}, "notes_on_the_results": {"notes": ["Electrons: 120 mₑ in the ab plane and 110 along c, with a harmonic mean of 120. Their density-of-states mass, with all bands and valleys, is 21.0 mₑ. At the edge's own wavevector, the next band of its spin lies 0.04 eV higher. Among the states within 0.1 eV of the edge, that vertical distance falls to zero.", "Holes: 14000 mₑ in the ab plane and 8700 along c, with a harmonic mean of 12000. Their density-of-states mass, with all bands and valleys, is 20.4 mₑ. At the edge's own wavevector, the next band of its spin lies 2.01 eV lower. Among the states within 0.1 eV of the edge, that vertical distance falls to about 1.58 eV.", "The gap of these bands, 1.18 eV, is well under HSE06's, 3.22, so their edges may be other states than the real ones, or have other shapes.", "The magnetic cell is twice as large as the crystal's primitive cell. That folds the bands, so the next band can be the same one, brought from another wavevector.", "A check of the slopes at some points suggests that the interpolation makes the electrons about 13% too heavy.", "The remaining notes are on the crystal's structure and ground state.", "The ground state's moments on protactinium are the spins alone, without the orbital moments that spin–orbit coupling brings. The real moments on protactinium, and their order, may be quite different, or they may vanish.", "The magnetic order is undecided, since the lowest states are too close to rank with confidence. The spins lie 8.2 Å or more apart and hardly couple, so they would be paramagnetic at all but the lowest temperatures.", "The gap depends on the order: in r²SCAN+rVV10 and on the same k-points, another state, with a net moment of 1.0 μB per formula unit, has a gap that is 0.06 eV narrower."], "on_the_method": {"known_error": "We have no test on magnets or on bands as narrow as its electrons' and holes', whose masses depend strongly on the functional, and whose real carriers often hop as small polarons."}}, "run_times": {"this_property": ["r²SCAN+rVV10 single point with band energies, 4 runs (18 atoms, 64 k-points, spin-polarised): from 87 s (bands at 18 k-points) to 7.4 min (bands at 320 k-points) on 16 vCPUs (Intel Xeon), summing to 18 min.", "BoltzTraP2, band interpolation and Boltzmann transport (18 atoms, 16 bands, 22 irreducible k-points): 4 s on 4 vCPUs (AMD EPYC).", "Together these used 4.8 vCPU-hours."]}}